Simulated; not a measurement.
{"formula": "C20H36N2O4", "space_group": "P-1", "property": "band gap", "method": {"name": "HSE06, without phonons or spin–orbit coupling, but for the values that name the coupling", "program": "dft", "known_error": "In our tests on crystals of molecules or rare-gas atoms, HSE06's gap was 2 to 4.6 eV narrower than our G₀W₀'s and 3.8 narrower than one measured band gap, though 0.3 above one edge of absorption."}, "notes": ["Coordinates of k are in the reciprocal axes of the conventional cell."], "values": {"band_gap_eV": 4.78, "gap_type": "indirect, but nearly direct", "valence_top_at": "zone-boundary point k = (0.5, 0, 0)", "conduction_bottom_at": "zone-boundary point k = (0, 0.5, 0)", "least_direct_gap_eV": 4.79, "least_direct_gap_at": "zone-boundary point k = (0, 0, 0.5)", "band_gap_with_spin_orbit_eV": 4.79}, "structure": {"cell": {"a": 5.375, "b": 6.777, "c": 14.37, "alpha": 83.85, "beta": 82.87, "gamma": 75.92}, "sites": [["C", "2i", 0.0177, 0.2374, 0.1996], ["C", "2i", 0.0354, 0.7979, 0.5172], ["C", "2i", 0.0227, 0.011, 0.2157], ["C", "2i", 0.1692, 0.0886, 0.5302], ["C", "2i", 0.1811, 0.6453, 0.8654], ["C", "2i", 0.1822, 0.419, 0.8805], ["C", "2i", 0.2378, 0.6663, 0.2876], ["C", "2i", 0.2459, 0.8895, 0.2694], ["C", "2i", 0.3744, 0.2962, 0.9466], ["C", "2i", 0.4421, 0.5359, 0.3447], ["H", "2i", -0.0185, 0.3051, 0.2674], ["H", "2i", -0.0122, 0.4037, 0.9085], ["H", "2i", 0.0675, 0.6341, 0.5327], ["H", "2i", 0.0355, 0.9477, 0.1476], ["H", "2i", 0.0503, 0.649, 0.3228], ["H", "2i", 0.1608, 1.0091, 0.7462], ["H", "2i", 0.1421, 0.7123, 0.9335], ["H", "2i", 0.2099, 0.2554, 0.1698], ["H", "2i", 0.2201, 0.3539, 0.8122], ["H", "2i", 0.2424, 0.9557, 0.3359], ["H", "2i", 0.2549, 0.5952, 0.2215], ["H", "2i", 0.3041, 0.1608, 0.5558], ["H", "2i", 0.3378, 0.3557, 0.0159], ["H", "2i", 0.3732, 0.6643, 0.8361], ["H", "2i", 0.3647, 0.1359, 0.956], ["H", "2i", 0.4288, 0.9031, 0.2294], ["H", "2i", 0.431, 0.7416, 0.6058], ["H", "2i", 0.4277, 0.6988, 0.0805], ["O", "2i", 0.3943, 0.4019, 0.6228], ["O", "2i", 0.4258, 0.3427, 0.3561], ["N", "2i", 0.2031, 0.8869, 0.547]], "relaxed_in": "r²SCAN+rVV10", "starting_structure": "a measured one from the Crystallography Open Database"}, "ground_state": {"method": "r²SCAN+rVV10", "program": "dft", "energy_above_hull_meV_per_atom": 97, "band_gap_eV": 3.45, "magnetic_order": "none"}, "notes_on_the_results": {"notes": ["The gap with spin–orbit coupling is HSE06's, plus the 0.01 eV that the coupling adds to the gap in r²SCAN on this structure.", "The remaining notes are on the crystal's structure and ground state.", "Its volume ends 9% smaller than in the measured structure from which it began. The calculation leaves out thermal and zero-point expansion."]}, "run_times": {"this_property": ["HSE06 single point with band energies (62 atoms, 12 k-points, bands at 6 k-points): 24 s on 16 vCPUs (AMD EPYC).", "r²SCAN single point, 2 runs (62 atoms): 7 s (24 k-points) and 15 s (84 k-points) on 16 vCPUs (AMD EPYC).", "r²SCAN single point with band energies, 2 runs (62 atoms, 24 k-points): 11 s (bands at 52 k-points) and 20 s (bands at 83 k-points) on 16 vCPUs (AMD EPYC).", "r²SCAN+SOC single point with band energies (62 atoms, 24 k-points, with a search for the band edges over many further k-points): 24 s on 16 vCPUs (AMD EPYC).", "Together these used 27 vCPU-minutes.", "Of these, the runs added for a study of the band edges with spin–orbit coupling (methods run: r²SCAN, r²SCAN+SOC) used 21 vCPU-minutes.", "A calculation may also rest on runs that weren't added for it."]}}